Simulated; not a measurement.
{"material": "amorphous C₇₀Si₂₄H₆ at 2.014 g/cm³", "nominal_atomic_percent": {"C": 70.0, "H": 6.0, "Si": 24.0}, "how_its_cells_were_made": "Learned potentials (NEPs) cooled 6 melts of about 103 atoms (starting temperature 3600 to 4000 K) at 34 to 500 K/ps, at the stated density. Of several coolings of each, the amorphous one of lowest energy was annealed by the learned potential PET-MAD. The amorphous ones were 3 from NEP89. VASP, in r²SCAN+rVV10 without spin, then relaxed each glass's atoms at 0 K. Springs hindered gas molecules from forming while it was hot. The density is an input. So fast a quench leaves far more dangling bonds than a real film has, and the composition may really crystallise or unmix.", "cells": 3, "density": {"method": "It's an input.", "g_per_cm3": 2.01}, "pressure": {"method": "The static pressure at that density, in r²SCAN+rVV10 by our DFT code.", "known_error": "It was within 1.5 GPa of VASP's in 19 films. It depends on the quench, and isn't a prediction of a deposited film's stress.", "gpa": -2.9}, "thermal_conductivity": {"method": "Calculated by the harmonic theory of Allen and Feldman, in r²SCAN+rVV10 without spin, by our plane-wave PAW DFT code. That relaxed each cell's atoms again at its volume, to 0.003 eV/Å, and found its force constants by perturbation theory, at 500 eV and the k-point (¼, ¼, ¼). They were interpolated to 4×4×4 wavevectors. The long-ranged forces of the Born charges are left out in every cell, where the filled and empty levels at that k-point, which may be a defect's, lie within 0.5 eV, and the levels there are smeared by 0.05 eV. A mode's diffusivity sums its couplings to the others by the heat flux, and we gave that sum's delta function a Gaussian's standard deviation of 2 meV, which is four spacings of the lower half of the modes. The modes have Bose–Einstein statistics, and the structure is frozen at every temperature. Anharmonicity, the long free paths of sound waves, any electrons' heat and a film's interfaces are left out.", "known_error": "It failed its check, and can read far too low. For 17 films of silicon nitride, silicon and carbon at room temperature, it gave a median 0.7 of the measured value, and 0.4 to 1.0 for eight in ten. It told them apart no better than one constant does. Hydrogenated silicon came out at a third of the measured value, and a bulk diamond-like carbon at under a tenth. Three carbon films read 0.8 to 1.5 at room temperature, and 0.4 to 0.9 at 100 K.", "numerical_tests": "In tests on ten networks' cells, more k-points moved the value at 300 K by 1% or less, and the Born charges' forces by up to 3%. Twice the atoms raised silicon's by 11%. VASP's force constants, with our own sum, agreed within about 1% in one cell.", "cautions": ["Some of these results are doubtful; see the notes after them."], "at_300_k_w_per_m_k": 0.933, "its_standard_error_over_the_cells": 0.02, "by_cell_at_300_k_w_per_m_k": {"1": 0.971, "2": 0.903, "3": 0.926}, "thermal_diffusivity_at_300_k_mm2_per_s": 0.575, "by_temperature_w_per_m_k": {"100 K": 0.378, "150 K": 0.584, "200 K": 0.738, "250 K": 0.851, "300 K": 0.933, "400 K": 1.04, "500 K": 1.11, "600 K": 1.15}, "notes_on_the_results": {"cautions": ["In cells 2 and 3, halving or doubling the Gaussian changes the value at 100 K by 11 to 13%."]}}, "minimum_thermal_conductivity": {"method": "Cahill and Pohl's formula, for comparison, with the speeds of sound from Voigt's averages of VASP's r²SCAN+rVV10 elastic constants. For those a learned potential proposed how the ions follow a strain.", "known_error": "For 17 films, the value at 300 K was a median 0.75 of the measured one, and 0.55 to 1.5 for eight in ten. It told them apart no better than one constant does.", "longitudinal_and_transverse_speeds_km_per_s": [9.41, 5.53], "at_300_k_w_per_m_k": 1.5, "at_high_temperature_w_per_m_k": 2.1}, "thermodynamics": {"method": "Our harmonic sums over the same r²SCAN+rVV10 modes of our DFT code, at constant volume.", "known_error": "They weren't checked against measurements. They leave out anharmonicity, expansion, the glass transition and the configurational entropy.", "heat_capacity_j_per_g_k": {"100 K": 0.211, "150 K": 0.381, "200 K": 0.542, "250 K": 0.684, "300 K": 0.807, "400 K": 1.0, "500 K": 1.14, "600 K": 1.25}, "vibrational_entropy_at_300_k_j_per_k_and_mole_of_atoms": 9.6, "zero_point_energy_mev_per_atom": 137.0}, "vibrations": {"method": "Our sums over the same harmonic r²SCAN+rVV10 modes and Allen–Feldman diffusivities of our DFT code, with the cells pooled. A participation ratio is 1 where all atoms share a mode's energy equally.", "known_error": "They weren't checked against measurements. In four cells of various glasses, VASP's wavenumbers agreed within about 5 cm⁻¹ (root mean square). So small a cell describes the lowest band poorly, and overstates a localised mode's participation ratio.", "columns": ["per cent of the modes", "their mean diffusivity in mm²/s", "per cent of the conductivity at 300 K", "their mean participation ratio at Γ"], "by_wavenumber_per_cm": {"0 to 200": [9.2, 1.033, 32.3, 0.3], "200 to 400": [19.8, 0.694, 41.0, 0.37], "400 to 600": [19.3, 0.425, 18.7, 0.37], "600 to 800": [16.4, 0.239, 6.0, 0.29], "800 to 1000": [9.8, 0.154, 1.5, 0.17], "1000 to 1200": [7.6, 0.101, 0.4, 0.15], "1200 to 1400": [8.2, 0.058, 0.1, 0.13], "1400 to 1600": [6.8, 0.029, 0.0, 0.09], "1600 to 1800": [0.4, 0.001, 0.0, 0.03], "1800 to 2000": [0.4, 0.001, 0.0, 0.02], "2000 to 2200": [0.3, 0.0, 0.0, 0.01], "2800 to 3000": [0.3, 0.0, 0.0, 0.01], "3000 to 3200": [1.1, 0.0, 0.0, 0.01], "3200 to 3400": [0.2, 0.0, 0.0, 0.01], "3400 to 3600": [0.1, 0.0, 0.0, 0.01]}}, "notes_on_the_results": {"remarks": ["3 of the 6 melts ended with crystallites or stacked layers, and are left out.", "The cells that count have small voids, as 2% of their volume lies over 2.5 Å from any atom."]}, "run_times": ["r²SCAN+rVV10 relaxation, perturbation theory and Allen–Feldman sums in our DFT code, 3 runs (103 to 104 atoms): 452 to 577 s each on 16 vCPUs (AMD EPYC)."]}